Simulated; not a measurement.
{"formula": "Hf2NiSi3", "space_group": "Fmmm", "property": "plasma frequency and Fermi velocity", "method": {"name": "r²SCAN", "program": "The DFT code and BoltzTraP2 26.3.1", "known_error": "In our tests on 28 metals, its plasma frequencies missed the measured ones by 13% in the median and were mostly too high, most of all in the magnets Fe and FeSn, at 1.7 and 2.6 times the measured."}, "notes": ["BoltzTraP2 interpolated the bands from 10800 irreducible k-points. The sums over the Fermi surface are at 300 K, without spin–orbit coupling. The plasma frequency is Drude's, unscreened. All electrons are taken to have one mean free path λ, which isn't calculated. Correlations that make electrons heavier are left out."], "structure": {"cell": {"a": 7.251, "b": 7.666, "c": 13.277}, "sites": [["Hf", "8f", 0.25, 0.25, 0.25], ["Hf", "8g", 0.2402, 0, 0], ["Ni", "8i", 0, 0, 0.334], ["Si", "8i", 0, 0, 0.173], ["Si", "16m", 0, 0.2412, 0.4138]], "relaxed_in": "r²SCAN", "starting_structure": "a calculated one from the Alexandria database"}, "values": {"plasma_frequency_eV": 2.55, "rms_fermi_velocity_1e5_m_per_s": 4.75, "resistivity_times_mean_free_path_1e-16_ohm_m2": 37.3, "lowest_plasma_frequency_eV": 2.23, "highest_plasma_frequency_eV": 2.69, "resistivity_times_mean_free_path_along_best_axis_1e-16_ohm_m2": 32.2, "resistivity_times_mean_free_path_along_worst_axis_1e-16_ohm_m2": 48.8}, "ground_state": {"method": "r²SCAN", "program": "dft", "energy_above_hull_meV_per_atom": 80, "magnetic_order": "none"}, "notes_on_the_results": {"notes": ["The plasma frequency is 2.69 eV along b, 2.69 along a and 2.23 along c, with a root mean square of 2.55. On their own k-mesh, these sums have 0.17 states per eV and atom at the Fermi level.", "The resistivity times λ is 32.2 × 10⁻¹⁶ Ω m² along b, 34.5 along a and 48.8 along c, with a harmonic mean of 37.3."]}, "run_times": {"this_property": ["r²SCAN single point with band energies, 19 runs (12 atoms, 243 k-points): from 12 s (bands at 498 k-points) to 2.1 min (bands at 1,543 k-points) on 16 vCPUs, summing to 12 min.", "BoltzTraP2, band interpolation and Boltzmann transport, 4 runs (12 atoms): from 3 s (5 bands, 79 irreducible k-points) to 11 s (6 bands, 1,352 irreducible k-points) on 4 vCPUs (Intel Xeon), summing to 22 s.", "BoltzTraP2, band interpolation and Boltzmann transport, 2 runs (12 atoms, 6 bands): 43 s (3,909 irreducible k-points) and 6.7 min (10,800 irreducible k-points) on 32 vCPUs (Intel Xeon).", "Together these used 7.3 vCPU-hours."]}}